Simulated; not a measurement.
{"material": "amorphous SiO₂/largely crystalline HfO₂ with an oxide layer of 75% La and 25% B", "family": "dipole layers between amorphous silica and largely crystalline hafnia", "design": {"dopant": "B", "codopant": "La", "share": 75}, "added_cations_1e14_per_cm2": {"B": 1.81, "La": 5.44}, "method": "Learned potentials made this structure. NEP89 quenched the two films, and PET-MAD relaxed them, and then, with every mass set to 25 u, melted the middle of the stack at 5000 K, held it at 3200 K for 4.5 ps, cooled it to 1400 K in 9 ps and then to 100 K, and relaxed it. r²SCAN at 500 eV (PAW, Γ point, dipole correction) then relaxed it for up to 12 steps, towards 0.12 eV/Å. Atoms tagged 0 stayed where the potentials put them, and those tagged 2 moved as one body. The undoped stacks' and crystalline oxides' values were calculated beforehand in the DFT code, with the same PAW files. A threshold shift is the vacuum step of a blank, which is the same stack with a layer of HfO₂, less this stack's.", "check_against_measurements": "This method missed its check: for six elements, differences between mean shifts were 0.32 V off, where 0.25 was allowed and predicting no change gives 0.44. That supports a large change's direction, and not its size. The other quantities are unchecked.", "limits": "There is no silicon channel, gate metal or fixed charge, and the layer was put at the interface by hand. The potentials have no explicit long-range electrostatics. PET-MAD's energies favour large dipoles more than r²SCAN's do, so it probably exaggerates differences between layers. The slab's free faces can set its gap. The melt's height is fixed by an assumed volume for each oxide, which the added thickness mostly repeats.", "note": "This is one small glass. Its step scatters from glass to glass by 0.6 to 1.2 V, depending on the layer, so only the mean of many is a prediction. A state's shares are as the DFT code divides it among the atoms, and another division would give other shares.", "zero_of_the_shifts": "The blank only adds HfO₂ to HfO₂, which should shift nothing, yet its vacuum step lies 0.26 ± 0.05 V from that of the stack with no layer, for an unknown cause. So the zero of these shifts is unsure by about that much, and those from the blank were mostly more negative than the measured ones.", "threshold_shift_of_all_cells_V": {"mean": -0.609, "standard_error": 0.068, "cells": 127, "mean_from_the_stack_with_no_layer": -0.345}, "r2SCAN": {"vacuum_step_hafnia_less_silica_eV": -2.303, "slab_gap_eV": 3.75, "highest_filled_state_shares": {"O": 0.95, "Si": 0.04, "Hf": 0.0, "La": 0.0, "B": 0.0}, "lowest_empty_state_shares": {"O": 0.38, "Si": 0.0, "Hf": 0.61, "La": 0.01, "B": 0.0}, "threshold_shift_V": 1.305, "largest_force_left_eV_per_angstrom": 0.78, "dopants": {"B": {"effective_coordination_number": 2.97, "oxygen_bond_angstrom": 1.379, "share_of_its_oxygens_on_Si": 0.0, "share_of_its_oxygens_on_Hf": 0.5}, "La": {"effective_coordination_number": 6.03, "oxygen_bond_angstrom": 2.458, "share_of_its_oxygens_on_Si": 0.23, "share_of_its_oxygens_on_Hf": 0.67}}, "Si_O_Si_bridges": 47, "oxygens_on_one_Si": 3, "O_O_bonds": 0}, "structure_from_the_learned_potentials": {"cell_angstrom": [10.5, 10.5, 29.0], "elements": "O O Si Si Si Si O Si O O O Si O O O O O O O O Si Si Si Si O O O O O O O Si O O O O O O Si O Si O O O Si Si Si Si O O Si Si Si O O O Si O O O O O O Si Si Si O O O O O O Hf O O O Hf O Hf O O Hf Hf O Hf O O O O Hf O Hf Hf O O O O O O O O O O O O O O O O Hf O O Hf Hf O Hf O O O O Hf Hf Hf O Hf Hf Hf Hf O O O O O O Hf O O O O Hf Hf O O Hf O La O B O O La La La La O O O B La O O O O O", "tags": "01000011111001110101001001000010001001101101101111101111101100010011000011211122222122212221112211222121211111121222211212121221121122211211212111111111111111111111", "positions_angstrom": [[1.488, 1.186, 6.806], [3.683, 1.492, 9.688], [5.208, 3.607, 6.15], [2.001, 6.512, 8.371], [0.108, 1.765, 7.501], [2.524, 10.424, 6.58], [0.585, 4.046, 11.281], [8.153, 0.899, 11.737], [3.276, 5.334, 12.459], [4.054, 0.46, 12.147], [7.078, 2.117, 11.867], [10.142, 4.735, 7.8], [2.964, 9.984, 8.099], [7.563, 0.006, 10.532], [4.754, 9.581, 10.065], [7.922, 0.078, 13.124], [0.076, 7.246, 5.007], [8.515, 8.03, 12.983], [6.92, 10.474, 6.019], [5.842, 8.966, 12.494], [5.449, 0.636, 6.353], [6.545, 5.991, 6.292], [4.337, 4.605, 11.559], [3.738, 6.014, 6.015], [5.057, 3.62, 7.767], [6.725, 3.8, 9.71], [7.717, 6.801, 5.536], [5.443, 2.107, 5.673], [2.614, 6.814, 5.182], [1.752, 9.341, 5.648], [2.039, 7.303, 9.803], [5.653, 4.68, 8.83], [9.348, 0.839, 6.991], [1.266, 7.563, 7.375], [10.026, 10.086, 9.663], [9.539, 5.99, 6.98], [3.376, 6.123, 7.6], [3.229, 8.446, 11.855], [9.743, 4.697, 10.795], [9.103, 8.836, 6.121], [4.5, 9.453, 11.675], [0.435, 1.782, 9.1], [10.342, 3.314, 7.02], [9.713, 1.239, 11.497], [6.992, 3.623, 11.28], [9.23, 7.217, 5.936], [3.267, 1.569, 11.237], [7.246, 9.119, 13.332], [4.552, 5.094, 9.982], [9.322, 4.586, 9.225], [0.492, 0.76, 10.427], [4.172, 0.146, 8.978], [1.859, 8.491, 10.936], [8.482, 4.096, 11.688], [9.716, 6.143, 11.51], [0.478, 8.288, 11.828], [9.478, 7.686, 11.661], [7.96, 9.428, 8.216], [1.663, 1.65, 11.474], [8.575, 8.104, 10.397], [6.523, 4.466, 5.724], [3.907, 4.44, 5.587], [3.986, 0.092, 5.833], [8.541, 9.548, 9.674], [1.427, 7.761, 5.758], [8.323, 10.082, 6.789], [3.806, 3.026, 11.703], [5.896, 4.476, 12.122], [5.176, 6.732, 5.825], [1.083, 5.178, 8.411], [6.45, 5.825, 7.942], [5.37, 0.556, 7.972], [7.346, 1.47, 19.877], [9.134, 5.873, 20.211], [7.454, 4.311, 22.171], [4.031, 5.269, 18.48], [3.921, 9.951, 19.745], [2.336, 2.91, 19.689], [7.455, 8.092, 23.55], [0.459, 6.845, 21.969], [3.954, 4.316, 22.181], [5.705, 5.427, 22.454], [3.952, 8.094, 23.556], [0.107, 8.401, 19.036], [5.705, 0.183, 22.463], [0.454, 4.316, 22.18], [9.204, 1.546, 23.943], [0.388, 0.818, 18.269], [2.203, 1.55, 23.95], [3.954, 2.846, 23.574], [5.704, 1.548, 23.94], [9.194, 9.825, 18.426], [9.066, 4.25, 18.38], [6.167, 3.001, 19.732], [2.204, 9.243, 23.987], [2.204, 3.995, 23.993], [0.644, 7.138, 16.362], [3.829, 0.115, 17.912], [9.201, 3.991, 23.992], [0.457, 9.57, 22.17], [3.947, 1.597, 21.987], [2.868, 8.272, 19.232], [2.203, 6.8, 23.934], [5.111, 0.891, 15.561], [7.453, 1.593, 21.985], [9.146, 0.261, 20.314], [5.382, 6.987, 16.396], [5.67, 5.618, 20.4], [9.788, 9.976, 16.483], [3.357, 1.759, 16.494], [7.366, 5.342, 18.286], [3.942, 6.846, 21.97], [7.216, 6.825, 19.636], [0.456, 8.093, 23.555], [5.706, 9.239, 23.982], [2.204, 0.189, 22.468], [7.454, 9.566, 22.164], [7.992, 8.129, 18.225], [5.49, 8.107, 19.462], [3.952, 9.57, 22.171], [1.398, 5.254, 16.327], [0.454, 2.846, 23.575], [4.251, 3.568, 19.512], [9.205, 6.796, 23.922], [0.75, 1.802, 19.923], [9.204, 5.426, 22.454], [2.204, 5.433, 22.459], [3.988, 6.72, 19.824], [5.7, 0.281, 20.353], [5.707, 3.992, 23.993], [7.482, 0.422, 18.163], [2.196, 0.268, 20.374], [5.702, 6.799, 23.921], [0.456, 1.598, 21.988], [7.454, 2.844, 23.571], [2.191, 5.79, 20.372], [4.162, 2.904, 14.968], [9.203, 9.236, 23.98], [1.711, 3.086, 16.515], [0.145, 1.543, 16.193], [9.206, 0.183, 22.464], [7.862, 5.466, 15.491], [7.452, 6.839, 21.967], [0.458, 6.662, 19.808], [4.498, 2.854, 17.721], [5.665, 4.721, 16.444], [6.535, 2.808, 15.007], [4.047, 7.119, 16.068], [0.364, 4.962, 14.721], [0.307, 5.269, 18.215], [8.64, 3.655, 14.332], [1.719, 3.653, 13.093], [8.963, 7.372, 15.559], [1.691, 9.083, 17.134], [10.332, 2.151, 14.382], [3.596, 8.395, 16.023], [1.738, 10.038, 10.463], [5.358, 2.156, 15.047], [5.834, 9.424, 16.794], [3.272, 5.96, 15.908], [7.083, 8.835, 14.905], [9.281, 3.069, 16.821], [9.321, 2.828, 19.707], [1.887, 0.537, 15.855]]}, "structure_after_r2SCAN": {"cell_angstrom": [10.5, 10.5, 29.0], "elements": "O O Si Si Si Si O Si O O O Si O O O O O O O O Si Si Si Si O O O O O O O Si O O O O O O Si O Si O O O Si Si Si Si O O Si Si Si O O O Si O O O O O O Si Si Si O O O O O O Hf O O O Hf O Hf O O Hf Hf O Hf O O O O Hf O Hf Hf O O O O O O O O O O O O O O O O Hf O O Hf Hf O Hf O O O O Hf Hf Hf O Hf Hf Hf Hf O O O O O O Hf O O O O Hf Hf O O Hf O La O B O O La La La La O O O B La O O O O O", "tags": "01000011111001110101001001000010001001101101101111101111101100010011000011211122222122212221112211222121211111121222211212121221121122211211212111111111111111111111", "positions_angstrom": [[1.488, 1.186, 6.806], [3.695, 1.498, 9.687], [5.208, 3.607, 6.15], [2.001, 6.512, 8.371], [0.108, 1.765, 7.501], [2.524, 10.424, 6.58], [0.521, 4.269, 11.282], [8.181, 1.036, 11.696], [3.273, 5.377, 12.44], [4.027, 0.474, 12.14], [7.208, 2.301, 12.034], [10.142, 4.735, 7.8], [2.964, 9.984, 8.099], [7.569, 0.463, 10.32], [4.72, 9.569, 10.064], [7.89, 0.009, 12.916], [0.076, 7.246, 5.007], [8.423, 7.943, 13.045], [6.92, 10.474, 6.019], [5.762, 8.92, 12.443], [5.449, 0.636, 6.353], [6.545, 5.991, 6.292], [4.337, 4.648, 11.544], [3.738, 6.014, 6.015], [5.057, 3.62, 7.767], [6.707, 3.799, 9.745], [7.717, 6.801, 5.536], [5.443, 2.107, 5.673], [2.614, 6.814, 5.182], [1.752, 9.341, 5.648], [1.998, 7.324, 9.807], [5.653, 4.68, 8.83], [9.348, 0.839, 6.991], [1.266, 7.563, 7.375], [10.015, 10.134, 9.641], [9.539, 5.99, 6.98], [3.376, 6.123, 7.6], [3.148, 8.465, 11.874], [9.681, 4.834, 10.691], [9.103, 8.836, 6.121], [4.424, 9.452, 11.66], [0.446, 1.818, 9.095], [10.342, 3.314, 7.02], [9.76, 1.278, 11.504], [7.005, 3.744, 11.311], [9.23, 7.217, 5.936], [3.28, 1.616, 11.228], [7.166, 9.109, 13.246], [4.553, 5.12, 9.971], [9.266, 4.498, 9.159], [0.497, 0.801, 10.417], [4.172, 0.146, 8.978], [1.788, 8.509, 10.94], [8.451, 4.358, 11.701], [9.564, 6.422, 10.953], [0.401, 8.345, 11.858], [9.366, 7.842, 11.639], [7.96, 9.428, 8.216], [1.677, 1.743, 11.44], [8.308, 8.541, 10.651], [6.523, 4.466, 5.724], [3.907, 4.44, 5.587], [3.986, 0.092, 5.833], [8.471, 9.794, 9.66], [1.427, 7.761, 5.758], [8.323, 10.082, 6.789], [3.853, 3.061, 11.694], [5.889, 4.578, 12.144], [5.176, 6.732, 5.825], [1.083, 5.178, 8.411], [6.45, 5.825, 7.942], [5.37, 0.556, 7.972], [6.865, 1.803, 19.673], [8.632, 6.158, 20.051], [6.948, 4.594, 21.985], [3.477, 5.55, 18.285], [3.431, 10.263, 19.605], [1.69, 3.202, 19.526], [6.948, 8.374, 23.364], [-0.047, 7.128, 21.782], [3.448, 4.599, 21.994], [5.199, 5.71, 22.268], [3.446, 8.377, 23.37], [-0.383, 8.556, 18.815], [5.198, 0.466, 22.276], [-0.052, 4.598, 21.994], [8.698, 1.828, 23.757], [-0.071, 0.97, 18.092], [1.697, 1.833, 23.764], [3.448, 3.129, 23.388], [5.198, 1.83, 23.754], [8.754, 10.057, 18.274], [8.558, 4.511, 17.86], [5.458, 3.15, 19.664], [1.698, 9.526, 23.801], [1.698, 4.278, 23.807], [0.447, 7.278, 16.224], [3.411, 0.307, 17.734], [8.694, 4.274, 23.806], [-0.049, 9.852, 21.984], [3.44, 1.88, 21.801], [2.373, 8.585, 19.18], [1.696, 7.083, 23.748], [4.851, 1.056, 15.475], [6.946, 1.876, 21.799], [8.708, 0.545, 20.14], [5.111, 7.054, 15.965], [5.131, 5.882, 20.239], [9.42, 10.046, 16.337], [3.003, 1.866, 16.308], [6.758, 5.434, 18.256], [3.436, 7.128, 21.784], [6.73, 6.998, 19.444], [-0.05, 8.376, 23.369], [5.2, 9.522, 23.796], [1.698, 0.472, 22.282], [6.948, 9.848, 21.978], [7.546, 8.304, 17.981], [5.03, 8.306, 19.139], [3.446, 9.853, 21.984], [1.111, 5.371, 16.187], [-0.052, 3.129, 23.389], [3.602, 3.847, 19.38], [8.699, 7.078, 23.736], [0.124, 2.054, 19.719], [8.698, 5.709, 22.268], [1.698, 5.716, 22.273], [3.502, 7.007, 19.64], [5.24, 0.484, 20.191], [5.201, 4.275, 23.807], [7.033, 0.628, 18.024], [1.7, 0.588, 20.191], [5.196, 7.081, 23.735], [-0.05, 1.88, 21.802], [6.948, 3.127, 23.385], [1.712, 6.016, 20.191], [3.849, 3.02, 14.797], [8.697, 9.519, 23.794], [1.34, 3.174, 16.289], [-0.202, 1.618, 15.968], [8.7, 0.466, 22.277], [7.948, 5.449, 15.998], [6.946, 7.122, 21.78], [-0.048, 6.828, 19.609], [3.892, 3.104, 17.597], [5.206, 4.831, 16.376], [6.215, 3.039, 14.972], [3.745, 7.191, 15.823], [0.16, 5.057, 14.559], [-0.166, 5.454, 17.993], [8.412, 3.836, 14.294], [1.678, 3.757, 13.035], [8.733, 7.62, 15.662], [1.348, 9.252, 17.019], [9.931, 2.223, 14.178], [3.279, 8.442, 16.01], [1.704, 10.068, 10.492], [5.072, 2.318, 14.947], [5.48, 9.498, 16.671], [2.976, 6.026, 15.661], [6.923, 8.985, 14.831], [8.945, 3.044, 16.589], [8.673, 3.083, 19.34], [1.556, 0.634, 15.659]]}, "run_times": ["melt and quench of 2 cells with the learned potential PET-MAD, 64 runs (164 atoms): 2,073 to 5,187 s each on 4 vCPUs (AMD EPYC, Intel Xeon).", "r²SCAN relaxation, 127 runs (164 atoms): 141 to 1,256 s each on 16 vCPUs (AMD EPYC, Intel Xeon).", "HSE06 single point, 4 runs (164 atoms): 614 to 1,033 s each on 16 vCPUs (Intel Xeon)."]}